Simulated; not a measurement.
{"formula": "Sr4MnFe3O12", "space_group": "Im-3m", "property": "Bader charges", "method": {"name": "r²SCAN+U (U = 1.7 eV on Mn and 2.5 eV on Fe), with Bader's analysis of the density", "program": "our DFT code", "known_error": "In our tests on over 100 crystals, our DFT code's and VASP's mean charges of an element differed by 0.01 e in the median, and by about 0.3 e at most, in perchlorates, where our DFT code's match a calculation with all the electrons."}, "notes": ["A Bader charge is not an oxidation state: in a salt it's usually smaller, and in an alloy it also counts how the atoms share the space.", "Our own script averages the atoms' charges, and gives any maximum of the density on a bond between two like atoms of a non-metal or metalloid to those atoms.", "Electrons between the atoms, as in an electride, count as an atom's unless the density has a maximum there.", "The remaining notes are on the crystal's structure and ground state.", "r²SCAN+U can choose the wrong magnetic order, or give one to a crystal that really has none."], "caution": "The crystal's structure or ground state is in some doubt; see the notes after the results.", "values": {"mean_charges_e": {"Sr": 1.63, "Mn": 1.96, "Fe": 1.97, "O": -1.2}, "mean_basin_volumes_Å3": {"Sr": 15.0, "Mn": 6.7, "Fe": 6.6, "O": 11.7}}, "structure": {"cell": {"a": 7.687}, "sites": [["Sr", "8c", 0.25, 0.25, 0.25], ["Mn", "2a", 0, 0, 0], ["Fe", "6b", 0, 0.5, 0.5], ["O", "12d", 0.25, 0, 0.5], ["O", "12e", 0.2494, 0, 0]], "relaxed_in": "r²SCAN+U (U = 1.7 eV on Mn and 2.5 eV on Fe)", "starting_structure": "a calculated one from the Alexandria database"}, "ground_state": {"method": "r²SCAN+U", "program": "our DFT code", "energy_above_hull_meV_per_atom": 13, "magnetic_order": "ferromagnetic"}, "notes_on_the_results": {"notes": ["The remaining notes are on the crystal's structure and ground state.", "The crystal comes out as a metal with its U, which suits insulators: a U favours moments, and an order of charges or orbitals that would open a gap can be missed."]}, "run_times": {"this_property": ["Our DFT code, r²SCAN+U single point with Bader charges (20 atoms, 8×8×8 k-mesh, spin-polarised): 22 s on 16 vCPUs (AMD EPYC)."]}}